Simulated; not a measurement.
{"formula": "SnI2", "space_group": "C2/m", "property": "effective masses", "method": {"name": "r²SCAN+rVV10 without spin–orbit coupling or phonons, as the bare bands' conductivity masses, averaged over each edge's carriers at 300 K", "program": "The DFT code and BoltzTraP2 26.3.1", "known_error": "In our tests against HSE06 with spin–orbit coupling, r²SCAN's mean masses were 8% off for the electrons of 12 semiconductors and 13% off for the holes of nine, which were mostly too light."}, "notes": ["A carrier's mass is the harmonic mean over directions.", "The distance to the next band is the least at one k-point, among the states within 0.1 eV of the edge.", "Spin–orbit coupling on its heavy atoms can change the masses markedly.", "Coordinates of k are in the reciprocal axes of the conventional cell.", "The remaining notes are on the crystal's structure and ground state.", "The gap of a halide in r²SCAN+rVV10 is typically 25 to 35% too narrow, by our tests.", "With spin–orbit coupling a gap in r²SCAN+rVV10 is usually too narrow, so it needn't be nearer the real one than the gap without."], "structure": {"cell": {"a": 14.224, "b": 4.447, "c": 10.924, "beta": 92.15}, "sites": [["Sn", "2a", 0, 0, 0], ["Sn", "4i", 0.267, 0, 0.308], ["I", "4i", 0.0787, 0, 0.7308], ["I", "4i", 0.3528, 0, 0.9224], ["I", "4i", 0.3604, 0, 0.5609]], "relaxed_in": "r²SCAN+rVV10", "starting_structure": "a calculated one from the Materials Project"}, "values": {"electron_mass_mₑ": 0.42, "electron_masses_by_direction_mₑ": {"along b": 0.26, "at 15° from [10−1]": 0.5, "at 22° from the normal to the ab plane": 0.83}, "electron_mass_within_layers_mₑ": 0.35, "electron_density_of_states_mass_mₑ": 0.45, "effective_density_of_conduction_states_at_300_K_per_cm3": 7.6e+18, "conduction_bottom_at": "zone-boundary point k = (1, 0, −0.5)", "distance_to_the_next_conduction_band_eV": 0.38, "hole_mass_mₑ": 0.71, "hole_masses_by_direction_mₑ": {"along b": 0.51, "at 16° from a": 0.8, "at 16° from the normal to the ab plane": 0.96}, "hole_mass_within_layers_mₑ": 0.64, "hole_density_of_states_mass_mₑ": 1.1, "effective_density_of_valence_states_at_300_K_per_cm3": 2.8e+19, "valence_top_at": "near k = (0, 0.22, 0.5)", "distance_to_the_next_valence_band_eV": 0.58}, "ground_state": {"method": "r²SCAN+rVV10", "program": "dft", "energy_above_hull_meV_per_atom": 0, "magnetic_order": "none"}, "run_times": {"this_property": ["r²SCAN+rVV10 single point with band energies, 6 runs (9 atoms, 30 k-points): from 7 s (bands at 50 k-points) to 19 s (bands at 320 k-points) on 16 vCPUs (AMD EPYC), summing to 88 s.", "r²SCAN+rVV10 single point with band energies (9 atoms, 30 k-points, bands at 1 k-point): 11 s on 4 vCPUs (AMD EPYC).", "BoltzTraP2, band interpolation and Boltzmann transport (9 atoms, 3 bands, 704 irreducible k-points): 28 s on 4 vCPUs (AMD EPYC).", "Together these used 26 vCPU-minutes."]}}